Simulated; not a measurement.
{"formula": "Ba2LaSbO6", "space_group": "Pn-3", "property": "spin–orbit splittings at the band edges", "method": {"name": "r²SCAN with spin–orbit coupling", "program": "dft", "known_error": "In our tests on 11 semiconductors with no atom heavier than tellurium, r²SCAN's split-off energies were typically 5% under the measured ones (in Carrier and Wei, arXiv:cond-mat/0403409), while its gaps are usually too narrow, and its spin splittings have had only one test against measurement (Sakano et al., arXiv:1205.3005)."}, "notes": ["The bands, and so the gap, were made self-consistent with spin–orbit coupling, with no atom moved.", "The crystal has an inversion, which with time reversal keeps every level twofold, so no band's spins are split.", "The remaining notes are on the crystal's structure and ground state.", "The gap in r²SCAN is typically 20 to 30% too narrow, by our tests."], "caution": "The crystal's structure or ground state is in some doubt; see the notes after the results.", "values": {"r²SCAN_gap_without_the_coupling_eV": 4.92, "r²SCAN_gap_with_the_coupling_eV": 4.93, "valence_top_at": "Γ", "conduction_bottom_at": "Γ", "valence_spin_splitting_meV": 0, "valence_spin_splitting_coefficient_α_eV_Å": 0, "conduction_spin_splitting_meV": 0, "conduction_spin_splitting_coefficient_α_eV_Å": 0}, "structure": {"origin_choice": 2, "cell": {"a": 8.659}, "sites": [["Ba", "2a", 0.25, 0.25, 0.25], ["Ba", "6d", 0.25, 0.75, 0.75], ["La", "4b", 0, 0, 0], ["Sb", "4c", 0.5, 0.5, 0.5], ["O", "24h", 0.0165, 0.518, 0.7709]], "relaxed_in": "r²SCAN", "starting_structure": "a calculated one from the Materials Project"}, "ground_state": {"method": "r²SCAN", "program": "dft", "energy_above_hull_meV_per_atom": 7, "magnetic_order": "none"}, "notes_on_the_results": {"notes": ["Without the coupling, the valence edge at Γ is a threefold level. With it, the second pair of levels there lies under 1 meV lower than the first, and the third 12 meV lower. The closest fit to one threefold level has a split-off energy of 12 meV. That doesn't count as a value, since without the coupling another level lies only 101 meV beyond it, and may be among those pairs.", "Without the coupling, the conduction edge isn't a threefold level that lies clear of the other bands, so it gets no split-off energy.", "The remaining notes are on the crystal's structure and ground state.", "The crystal lies 7 meV per atom above another structure of this formula, one from the Materials Project in space group R-3."]}, "run_times": {"this_property": ["r²SCAN+SOC single point with band energies (40 atoms, 3×3×3 k-mesh, with a search for the band edges over many further k-points): 88 s on 16 vCPUs (Intel Xeon)."]}}